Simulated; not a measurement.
{"formula": "GdMoO5", "space_group": "P2_1/c", "property": "Mössbauer parameters", "of": {"nucleus": "155Gd"}, "method": {"name": "r²SCAN", "program": "dft", "known_error": "In our tests its isomer shifts missed 17 measured ones by 0.02 mm/s on average, of a range of 0.7."}, "notes": ["The parameters are for atoms at rest. Velocities are for the γ ray of 86.5 keV. The coupling is eQVzz, for the ground level's tabulated quadrupole moment Q of +1270 mb (Stone, IAEA, INDC(NDS)-0833, 2021).", "The isomer shift is against a source in SmPd₃, from the density at the nucleus by a straight line that is fitted to the measured shifts of 17 sites. Thirteen of those sites are in closely related silicides, and none is in an oxide. In our tests on three metals, Vzz was 0.4 to 1.6 times the measured one.", "Spin–orbit coupling is left out, which can move the gradients at and beside Gd. In our tests it moved some heavy elements' by next to nothing, and Bi's in Bi₂Se₃ by over half.", "The gradients are those of the magnetic state, whose order, uneven filling of the orbitals or slight distortion can give a site a gradient or an asymmetry that the structure's symmetry forbids.", "Where the asymmetry is near 1, the signs and Vzz's axis say little.", "The remaining notes are on the crystal's structure and ground state.", "The gap in r²SCAN is typically 20 to 30% too narrow, by our tests.", "r²SCAN can choose the wrong magnetic order, or give one to a crystal that really has none."], "caution": "The crystal's structure or ground state is in some doubt; see the notes after the results.", "structure": {"cell": {"a": 5.324, "b": 12.596, "c": 6.927, "beta": 116.42}, "sites": [["Gd", "4e", 0.1575, 0.0612, 0.2839], ["Mo", "4e", 0.4176, 0.1361, 0.8554], ["O", "4e", 0.0455, 0.5549, 0.9884], ["O", "4e", 0.2101, 0.0578, 0.9551], ["O", "4e", 0.2693, 0.6596, 0.419], ["O", "4e", 0.2722, 0.2389, 0.2659], ["O", "4e", 0.4845, 0.5771, 0.8392]], "relaxed_in": "r²SCAN", "starting_structure": "a calculated one from the Alexandria database"}, "values": {"sites": {"Gd": {"isomer_shift_mm_per_s": 0.6, "quadrupole_coupling_mm_per_s": -6.39, "Vzz_1e21_V_per_m2": -14.5, "asymmetry": 0.93, "Vzz_axis": "towards a neighbouring O"}}}, "ground_state": {"method": "r²SCAN", "program": "dft", "energy_above_hull_meV_per_atom": 53, "magnetic_order": "antiferromagnetic", "kind_of_order_is_decided_in_this_method": false}, "notes_on_the_results": {"notes": ["No hyperfine field is given, since in our tests at Eu and Gd its contact part was 3 to 8 times the whole measured field.", "The remaining notes are on the crystal's structure and ground state.", "The magnetic order is undecided, since the lowest states are too close to rank with confidence."]}, "run_times": {"this_property": ["r²SCAN single point with electric field gradients (28 atoms, 96 k-points, spin-polarised): 2.0 min on 16 vCPUs (AMD EPYC)."]}}